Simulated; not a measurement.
{"formula": "Bi2ZnO4", "space_group": "P4_2/mbc", "property": "orbital make-up of the electronic states", "method": {"name": "r²SCAN, with Löwdin's projections of the states", "program": "our DFT code", "known_error": "In our tests on 61 crystals, our DFT code and VASP agreed within 0.05 eV on a centre and 1 point on a share nine times in ten, but another choice of orbitals often changes a share by 10 to 60% of itself, and typically moves a centre by 0.1 eV, or by 0.3 for an early metal's d and 0.7 for a metal's p."}, "notes": ["Our DFT code projects the states on free atoms' orbitals, made orthogonal by Löwdin's method, and our own script averages over energy, so counts and shares are approximate.", "A shell's centre is the mean energy of the middle 80% of its filled states, over all its element's atoms, and its marks are the means around their 10% and 90% points. Its count includes its share of the bonds, so a formally empty shell has one too.", "What a shell has below the lowest energy that is counted, as in the 2s bands of N, O and F, is left out, so its count can be short.", "In our tests against measurement (in arXiv:1505.05245 and arXiv:2007.11150), r²SCAN put the d states of Zn and Cd 1.6 to 3.2 eV too high.", "Energies are from the valence-band top, and states are counted down to −12 eV, or −17 for Bi 6s and Zn 3d. A shell may have gaps between its marks, so its centre is a mean and needn't be a level. Weight in a distant band can pull a mark far out, and the centre too.", "The shares of the highest filled and the lowest empty state are means over any states that are degenerate with them. Those within 0.3 eV can differ, since a flatter band nearby can outweigh that state.", "The rest of the states lies in shells that aren't named, such as most elements' outer s, or in no orbital, as between the atoms. Most metals' empty p shells aren't projected on, so their neighbours' counts and shares take in part of that weight.", "These states are calculated without spin–orbit coupling, which would split Bi 6p."], "structure": {"cell": {"a": 8.539, "c": 6.209}, "sites": [["Bi", "8h", 0.1602, 0.1709, 0], ["Zn", "4d", 0, 0.5, 0.25], ["O", "8g", 0.1748, 0.6748, 0.25], ["O", "8h", 0.1443, 0.4125, 0]], "relaxed_in": "r²SCAN", "starting_structure": "a guess, made by putting other elements into another crystal's structure, and relaxing or resizing it with learned potentials"}, "values": {"filled_shells": {"Bi 6s": {"electrons_per_atom": 1.6, "centre_eV": -8.45, "lower_mark_eV": -10.2, "upper_mark_eV": -2.0}, "Bi 6p": {"electrons_per_atom": 1.5, "centre_eV": -3.31, "lower_mark_eV": -5.4, "upper_mark_eV": -1.1}, "Zn 3d": {"electrons_per_atom": 9.9, "centre_eV": -4.04, "lower_mark_eV": -4.9, "upper_mark_eV": -1.9}, "O 2p": {"electrons_per_atom": 5.1, "centre_eV": -2.52, "lower_mark_eV": -5.6, "upper_mark_eV": -0.5}}, "shares_within_0.3_eV_of_the_valence_band_top_percent": {"O 2p": 80, "Zn 3d": 15, "Bi 6p": 2, "Bi 6s": 2, "the rest": 2}, "shares_within_0.3_eV_of_the_conduction_band_bottom_percent": {"Bi 6p": 62, "O 2p": 21, "Bi 6s": 1, "the rest": 15}, "shares_of_the_highest_filled_state_percent": {"O 2p": 81, "Zn 3d": 17, "Bi 6p": 1, "the rest": 2}, "shares_of_the_lowest_empty_state_percent": {"Bi 6p": 64, "O 2p": 19, "Bi 6s": 1, "the rest": 15}}, "ground_state": {"method": "r²SCAN", "program": "our DFT code", "energy_above_hull_meV_per_atom": 49, "magnetic_order": "none"}, "notes_on_the_results": {"notes": ["The remaining notes are on the crystal's structure and ground state.", "Without spin–orbit coupling, a wide gap in r²SCAN of an oxide of Bi is typically within about 10% of the measured edge of absorption."]}, "run_times": {"this_property": ["Our DFT code, r²SCAN single point with density of states (28 atoms, 36 k-points, 441-point k-mesh for the density of states): 25 s on 16 vCPUs (AMD EPYC)."]}}